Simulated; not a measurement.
{"conductor": "NbAs (TaAs type)", "space_group": "I4_1md (109)", "shape": "a free-standing wire along [100]", "atoms_in_the_bare_cut's_repeat": "Nb21As21", "nominal_diameter_nm_at_r²SCAN's_lattice": 1.65, "series": ["The wires of NbAs (TaAs type) along [100]"], "about": "The ballistic conductance counts the channels that are open along the current, with the atoms at rest. It's the most that this perfect periodic structure could pass, with ideal contacts, and isn't a resistivity: a real line conducts far less once it's longer than a mean free path, and roughness can scatter its surface's states most.", "method": "Plane-wave PAW DFT in VASP, in r²SCAN, PBEsol and RPBE, at 450 eV, with the datasets As and Nb_pv, about 11 Å of vacuum and no dipole correction. The structure is r²SCAN's, and in PBEsol and RPBE it's scaled evenly to that method's own bulk volume, without being relaxed again. The self-consistent run, which gives the work function, has a Gaussian smearing of 0.06 eV, and k-points that span 60 Å or more. In its fixed potential we took the bands and their slopes at 69 k-points in r²SCAN, on a mesh that is 3 times as fine near the Fermi level. Our own script then continued each level linearly across its cell of that mesh, found the chemical potential at 300 K, and averaged the number of open channels over the electrons' energies. The bulk's values are calculated likewise, along the same direction, with our tests' finer mesh and shorter step, which may still leave them a few per cent too high. The nominal diameter and cross-section are those of a cylinder that holds the conductor's atoms at the bulk's mean volume for an atom. The excess energy is at 0 K, over as much of the bulk crystal as its atoms make. 1 fΩ m² is 10⁻¹⁵ Ω m², and one quantum is 77.5 µS.", "structure_found_by": "Of the round cuts of about this diameter through the crystal, we took the one that breaks the fewest bonds for its girth and keeps near the formula, by a count of bonds and not by DFT. It keeps r²SCAN's bulk lattice along its axis, in the shortest repeat. PBEsol relaxed all its atoms, both as cut and from a shaken start with no symmetry. The shaken one ended 0.558 eV lower, and r²SCAN then relaxed that. Longer repeats and other packings weren't searched, so it needn't be the lowest form, and a real wire might reconstruct or break up. r²SCAN's relaxation has 0.1 eV of smearing, and k-points that span 40 Å or more. With those it also tried a start with parallel moments and one with mixed signs. The cell is 0.024 eV lower with moments, so it was relaxed again with them, and the other methods start from those. Each method's final run also started from larger moments, whose state is taken, with no further relaxation, if it's over 3 meV lower. Another magnetic order may be lower still.", "tests": "Our sums gave free electrons' exact conductance within 1% in one, two and three dimensions, but they can miscount at a node or a small gap, usually upwards, unless the mesh there is very fine. Several metals' bulk conductances are within about 1% of those that a second code, our DFT code, gave by another method, and CoSi's and CuAl2's within 3%. A finer mesh moved most tested bulks' by at most about 1%. In six wires, of Cu, Ru, Mo, NiAl, CoSi and NbAs, a cutoff of 600 eV, 5 Å more vacuum or denser k-points in the self-consistent run moved r²SCAN's conductance by at most 1.3%, its excess energy by 0.2% and its work function by 0.09 eV (2%). Two other settings matter more. ", "lab_check": "The conductance hasn't been checked against measurements. The work functions missed our check, on 24 clean faces of ten elements, in films of 1.5 nm or more, against Derry, Kern and Worth's recommended values (as arXiv:1902.07811 quotes them). On average r²SCAN's were 0.28 eV (5.9%) off, PBEsol's 0.20 eV (4.2%) and RPBE's 0.41 eV (8.7%), mostly too low, where our mark was 5%. Their changes between faces were 38 to 43% off, against a mark of 35%, though about 89% had the right sign.", "doubts": ["Some of these results are doubtful; see the notes after them."], "results": {"r²SCAN": {"ballistic_conductance_along": {"[100]": {"in_quanta_of_2e2_over_h": 6.37, "per_area_of_the_cross_section_per_fOhm_m2": 0.23, "the_bulk's_per_fOhm_m2": 0.0468, "over_the_bulk's": 4.91, "quanta_with_the_chemical_potential_shifted_by_eV": {"-0.2": 6.07, "-0.1": 6.11, "+0.1": 5.48, "+0.2": 5.13}, "percent_in_the_up_spin": 53, "conductivity_over_the_bulk's_if_all_states_had_one_lifetime": 1.95}}, "density_of_states_at_the_chemical_potential_per_eV_and_atom_of_the_conductor": 0.436, "the_bulk's_density_of_states": 0.0445, "work_function_eV": 4.01, "excess_energy_eV_per_atom": 0.523, "excess_energy_per_nominal_surface_J_m2": 1.95, "moments_in_the_atoms'_spheres_muB": {"least": -0.18, "most": 0.69, "sum": 0.63}}, "PBEsol": {"lengths_scaled_by": 0.9915, "ballistic_conductance_along": {"[100]": {"in_quanta_of_2e2_over_h": 7.24, "per_area_of_the_cross_section_per_fOhm_m2": 0.266, "the_bulk's_per_fOhm_m2": 0.0501, "over_the_bulk's": 5.3, "quanta_with_the_chemical_potential_shifted_by_eV": {"-0.2": 6.82, "-0.1": 6.7, "+0.1": 5.94, "+0.2": 5.59}, "percent_in_the_up_spin": 48, "conductivity_over_the_bulk's_if_all_states_had_one_lifetime": 1.72}}, "density_of_states_at_the_chemical_potential_per_eV_and_atom_of_the_conductor": 0.614, "the_bulk's_density_of_states": 0.0483, "work_function_eV": 4.07, "excess_energy_eV_per_atom": 0.569, "excess_energy_per_nominal_surface_J_m2": 2.16, "moments_in_the_atoms'_spheres_muB": {"least": -0.04, "most": 0.34, "sum": 0.42}}, "RPBE": {"lengths_scaled_by": 1.0074, "ballistic_conductance_along": {"[100]": {"in_quanta_of_2e2_over_h": 7.02, "per_area_of_the_cross_section_per_fOhm_m2": 0.25, "the_bulk's_per_fOhm_m2": 0.0495, "over_the_bulk's": 5.05, "quanta_with_the_chemical_potential_shifted_by_eV": {"-0.2": 6.53, "-0.1": 6.42, "+0.1": 5.12, "+0.2": 6.29}, "percent_in_the_up_spin": 52, "conductivity_over_the_bulk's_if_all_states_had_one_lifetime": 1.75}}, "density_of_states_at_the_chemical_potential_per_eV_and_atom_of_the_conductor": 0.599, "the_bulk's_density_of_states": 0.0529, "work_function_eV": 3.87, "excess_energy_eV_per_atom": 0.447, "excess_energy_per_nominal_surface_J_m2": 1.64, "moments_in_the_atoms'_spheres_muB": {"least": -0.09, "most": 0.52, "sum": 0.66}}, "PBEsol+SOC": {"no_result": "It's magnetic in PBEsol, and we added spin–orbit coupling only where there are no moments."}}, "agreement_on_the_conductance_per_area": {"[100]": {"range_across_methods_as_percent_of_their_mean": 14, "it_is": "above the bulk's in every method"}}, "inside_the_wire": {"about": "In r²SCAN. The shares of the conductance along [100] weigh each state by its projections on the atoms' spheres, which favour d orbitals.", "a_bond_joins_atoms_of_the_ideal_cut_within_A": 3.16, "percent_of_the_bulk's_bonds_lost": 14, "mean_change_in_a_bond's_length_percent": 0.8, "widest_distance_across_between_nuclei_A": 16.2, "percent_of_atoms_that_lost_a_bond": 40, "percent_of_the_conductance_on_those": 62}, "structure_in_r²SCAN": {"repeat_A": [[3.4692, 0.0, 0.0]], "currents'_directions": {"[100]": [1.0, 0.0, 0.0]}, "atoms_A": [["Nb", -0.043, 6.452, 11.413], ["As", 1.692, 8.167, 12.412], ["As", 1.692, 4.767, 12.467], ["As", 1.692, 6.441, 9.404], ["Nb", 1.691, 6.476, 14.429], ["Nb", -0.043, 9.881, 11.426], ["Nb", -0.043, 8.207, 8.391], ["As", -0.044, 8.188, 15.392], ["As", 1.692, 9.916, 9.445], ["Nb", 1.691, 9.937, 14.436], ["Nb", -0.043, 4.603, 8.421], ["Nb", -0.043, 3.038, 11.518], ["As", -0.044, 4.777, 15.444], ["As", 1.692, 11.587, 12.377], ["As", 1.692, 3.001, 9.581], ["Nb", 1.691, 2.992, 14.536], ["As", -0.041, 6.323, 6.271], ["Nb", 1.691, 8.139, 17.381], ["Nb", -0.043, 11.726, 8.514], ["As", -0.044, 11.789, 15.414], ["Nb", 1.691, 4.844, 17.425], ["As", 1.692, 1.401, 12.48], ["As", -0.041, 10.065, 6.392], ["Nb", -0.043, 13.365, 11.566], ["As", -0.044, 6.505, 18.523], ["Nb", 1.694, 8.184, 5.966], ["As", 1.692, 13.355, 9.676], ["Nb", 1.691, 13.395, 14.139], ["As", -0.042, 2.545, 6.653], ["Nb", 1.693, 4.408, 6.088], ["Nb", -0.043, 1.208, 8.918], ["As", -0.044, 1.03, 15.458], ["As", -0.044, 9.824, 18.736], ["Nb", 1.691, 10.921, 17.192], ["As", -0.044, 3.138, 18.755], ["Nb", -0.043, -0.396, 11.798], ["Nb", 1.694, 12.026, 6.101], ["As", 3.426, 15.148, 13.444], ["Nb", 1.691, 2.042, 17.204], ["As", 1.692, -0.579, 9.736], ["Nb", 1.691, -0.439, 14.087], ["As", -0.041, 13.768, 6.686]], "their_moments_muB": [-0.03, 0.0, 0.0, 0.01, 0.0, -0.09, -0.17, 0.0, 0.01, 0.01, -0.02, -0.01, 0.0, 0.0, 0.0, 0.0, -0.02, 0.0, 0.05, 0.0, 0.0, 0.0, -0.02, 0.02, 0.0, 0.67, 0.0, -0.01, -0.01, 0.1, 0.27, 0.0, 0.0, 0.0, 0.0, 0.09, 0.05, 0.0, -0.01, -0.03, -0.14, 0.0]}, "notes_on_the_results": {"doubts": ["An atom moved by 1.9 Å from the ideal cut, so this has partly rebuilt itself, and may no longer have the named faces or the crystal's packing.", "It has moments in r²SCAN, unlike the bulk in these runs. r²SCAN tends to overestimate a metal's moments, so they may be too large or spurious.", "Its moments gain only 24 meV, on few k-points, and weren't checked on denser ones, which removed some such gains in other wires."]}, "run_times": ["r²SCAN relaxation of a bulk crystal, in VASP, 2 runs (4 atoms): 49 to 277 s each on 16 vCPUs (AMD EPYC).", "r²SCAN bands of a bulk crystal, in VASP (4 atoms): 8,225 s on 32 vCPUs (AMD EPYC).", "PBEsol relaxation of a bulk crystal, in VASP, 2 runs (4 atoms): 22 to 97 s each on 16 vCPUs (AMD EPYC, Intel Xeon).", "PBEsol bands of a bulk crystal, in VASP (4 atoms): 2,937 s on 32 vCPUs (AMD EPYC).", "RPBE relaxation of a bulk crystal, in VASP, 2 runs (4 atoms): 27 to 112 s each on 16 vCPUs (AMD EPYC, Intel Xeon).", "RPBE bands of a bulk crystal, in VASP (4 atoms): 5,113 s on 32 vCPUs (AMD EPYC).", "PBEsol bands with spin–orbit coupling of a bulk crystal, in VASP (4 atoms): 16,429 s on 32 vCPUs (AMD EPYC).", "PBEsol relaxation of a wire, in VASP, which ended unfinished, 3 runs (42 atoms): 6,743 to 16,596 s each on 32 vCPUs (AMD EPYC, Intel Xeon).", "PBEsol relaxation of a wire, in VASP, 2 runs (42 atoms): 3,384 to 6,114 s each on 32 vCPUs (AMD EPYC, Intel Xeon).", "r²SCAN relaxation of a wire, in VASP, 2 runs (42 atoms): 1,839 to 4,732 s each on 32 vCPUs (AMD EPYC).", "r²SCAN single point of a wire, in VASP, 3 runs (42 atoms): 3,133 to 9,340 s each on 32 vCPUs (AMD EPYC, Intel Xeon).", "r²SCAN relaxation of a wire, in VASP, which ended unfinished, 2 runs (42 atoms): 6,597 to 7,546 s each on 32 vCPUs (AMD EPYC).", "r²SCAN bands of a wire, in VASP (42 atoms): 16,734 s on 32 vCPUs (Intel Xeon).", "r²SCAN single point of a bulk crystal, in VASP (4 atoms): 152 s on 16 vCPUs (AMD EPYC).", "PBEsol bands of a wire, in VASP (42 atoms): 12,399 s on 32 vCPUs (AMD EPYC).", "PBEsol single point of a wire, in VASP (42 atoms): 2,356 s on 32 vCPUs (AMD EPYC).", "PBEsol single point of a bulk crystal, in VASP (4 atoms): 66 s on 16 vCPUs (Intel Xeon).", "RPBE bands of a wire, in VASP (42 atoms): 11,804 s on 32 vCPUs (Intel Xeon).", "RPBE single point of a wire, in VASP (42 atoms): 1,686 s on 32 vCPUs (AMD EPYC).", "RPBE single point of a bulk crystal, in VASP (4 atoms): 87 s on 16 vCPUs (AMD EPYC)."]}